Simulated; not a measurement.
{"formula": "Mg5AgAu2", "space_group": "Pbam", "property": "orbital make-up of the electronic states", "method": {"name": "r²SCAN, with Löwdin's projections of the states", "program": "our DFT code", "known_error": "In our tests on 61 crystals, our DFT code and VASP agreed within 0.05 eV on a centre and 1 point on a share nine times in ten, but another choice of orbitals often changes a share by 10 to 60% of itself, and typically moves a centre by 0.1 eV, or by 0.3 for an early metal's d and 0.7 for a metal's p."}, "notes": ["Our DFT code projects the states on free atoms' orbitals, made orthogonal by Löwdin's method, and our own script averages over energy, so counts and shares are approximate.", "A shell's centre is the mean energy of the middle 80% of its filled states, over all its element's atoms, and its marks are the means around their 10% and 90% points. Its count includes its share of the bonds, so a formally empty shell has one too.", "Energies are from the Fermi level, and states are counted down to −12 eV. A shell may have gaps between its marks, so its centre is a mean and needn't be a level. Weight in a distant band can pull a mark far out, and the centre too.", "Densities of states are of both spins, and are converged to about 5%, except beside narrow peaks and in dips. Those at the Fermi level are averaged over about 0.1 eV, so beside a steep edge they take in its tail.", "These states are calculated without spin–orbit coupling, which would split Au 5d."], "caution": "Some of these results are doubtful; see the notes after them.", "values": {"filled_shells": {"Ag 4d": {"electrons_per_atom": 9.9, "centre_eV": -5.58, "lower_mark_eV": -6.1, "upper_mark_eV": -4.7}, "Au 5d": {"electrons_per_atom": 9.8, "centre_eV": -5.02, "lower_mark_eV": -5.8, "upper_mark_eV": -4.2}}, "states_at_the_fermi_level_per_eV_per_atom": 0.29, "mean_states_per_eV_per_atom_in_ranges_from_the_fermi_level": {"−1.5 to 0 eV": 0.31, "−0.3 to 0 eV": 0.31, "0 to 0.3 eV": 0.27, "0 to 1.5 eV": 0.27}, "shares_at_the_fermi_level_percent": {"Au 5d": 3, "Ag 4d": 1, "the rest": 96}, "states_at_the_fermi_level_per_eV_per_atom_of_its_element": {"Ag 4d": 0.023, "Au 5d": 0.038}}, "structure": {"cell": {"a": 5.832, "b": 11.327, "c": 4.468}, "sites": [["Mg", "2a", 0, 0, 0], ["Mg", "4g", 0.1072, 0.2634, 0], ["Mg", "4h", 0.1788, 0.6129, 0.5], ["Ag", "2c", 0, 0.5, 0], ["Au", "4h", 0.1607, 0.8648, 0.5]], "relaxed_in": "r²SCAN", "starting_structure": "a calculated one from the Alexandria database"}, "ground_state": {"method": "r²SCAN", "program": "our DFT code", "energy_above_hull_meV_per_atom": 45, "magnetic_order": "none"}, "notes_on_the_results": {"notes": ["Within 1.5 eV of the Fermi level the density of states, per eV and atom and averaged over about 0.1 eV, is highest (0.33) at −0.50 eV. Within 1.5 eV of the Fermi level it is lowest (0.25) at +1.45 eV.", "The rest of the states lies in shells that aren't named, such as most elements' outer s, or in no orbital, as between the atoms. At the Fermi level it is so large that the named shells are a poor description. Most metals' empty p shells aren't projected on, so their neighbours' counts and shares take in part of that weight."]}, "run_times": {"this_property": ["Our DFT code, r²SCAN single point with density of states (16 atoms, 192 k-points, 990-point k-mesh for the density of states): 60 s on 16 vCPUs (Intel Xeon)."]}}